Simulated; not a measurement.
{"formula": "AgCrPuO6", "space_group": "P-31c", "property": "plasma frequency and Fermi velocity", "method": {"name": "r²SCAN+U (U = 1 eV on Cr and 1 eV on Pu)", "program": "The DFT code and BoltzTraP2 26.3.1", "known_error": "In our tests on 28 metals, its plasma frequencies missed the measured ones by 13% in the median and were mostly too high, most of all in the magnets Fe and FeSn, at 1.7 and 2.6 times the measured."}, "notes": ["BoltzTraP2 interpolated the bands from 832 irreducible k-points. The sums over the Fermi surface are at 300 K, without spin–orbit coupling. The plasma frequency is Drude's, unscreened. All electrons are taken to have one mean free path λ, which isn't calculated. Correlations that make electrons heavier are left out.", "In reality an actinide's 5f bands are much changed by spin–orbit coupling and by correlation, which are left out, so these figures are only a rough guide wherever those bands reach the Fermi level.", "These figures depend on the U, and this method can leave a real Mott insulator metallic.", "These are the figures of the magnetic order that is given, and can change much with that order.", "The remaining notes are on the crystal's structure and ground state.", "r²SCAN+U can choose the wrong magnetic order, or give one to a crystal that really has none."], "caution": "Some of these results are doubtful; see the notes after them.", "structure": {"cell": {"a": 5.241, "c": 9.451}, "sites": [["Ag", "2b", 0, 0, 0], ["Cr", "2c", "1/3", "2/3", 0.25], ["Pu", "2d", "2/3", "1/3", 0.25], ["O", "12i", 0.0119, 0.3695, 0.1387]], "relaxed_in": "r²SCAN+U (U = 1 eV on Cr and 1 eV on Pu)", "starting_structure": "a calculated one from the Alexandria database"}, "values": {"plasma_frequency_eV": 1.28, "rms_fermi_velocity_1e5_m_per_s": 1.62, "resistivity_times_mean_free_path_1e-16_ohm_m2": 53.8, "lowest_plasma_frequency_eV": 0.97, "highest_plasma_frequency_eV": 1.74, "resistivity_times_mean_free_path_along_best_axis_1e-16_ohm_m2": 32.6, "resistivity_times_mean_free_path_along_worst_axis_1e-16_ohm_m2": 79.7, "spin_polarisation_of_current_percent": 100}, "ground_state": {"method": "r²SCAN+U", "program": "dft", "energy_above_hull_meV_per_atom": 208, "magnetic_order": "ferrimagnetic"}, "notes_on_the_results": {"notes": ["The plasma frequency is 0.97 eV in the ab plane and 1.74 along c, with a root mean square of 1.28.", "The resistivity times λ is 79.7 × 10⁻¹⁶ Ω m² in the ab plane and 32.6 along c, with a harmonic mean of 53.8.", "The mean plasma frequency is 1.28 eV for the majority spin and 0.00 eV for the minority spin, which add in squares. In these sums the two spins have 0.30 and 0.00 states per eV and atom. With one relaxation time, the current's spin polarisation is 100%, in favour of the majority spin.", "In this method it has few carriers, whose number rests on a slight overlap of the bands, so these figures are only rough.", "The remaining notes are on the crystal's structure and ground state.", "The ground state's moments on plutonium are the spins alone, without the orbital moments that spin–orbit coupling brings. The real moments on plutonium, and their order, may be quite different, or they may vanish.", "The crystal comes out as a metal with its U, which suits insulators: a U favours moments, and an order of charges or orbitals that would open a gap can be missed."]}, "run_times": {"this_property": ["r²SCAN+U single point with band energies, 8 runs (18 atoms, 600 k-points, spin-polarised): from 71 s (bands at 315 k-points) to 3.0 min (bands at 416 k-points) on 16 vCPUs, summing to 14 min.", "BoltzTraP2, band interpolation and Boltzmann transport, 4 runs (18 atoms, 5 bands): from 3 s (50 irreducible k-points) to 6 s (832 irreducible k-points) on 4 vCPUs (AMD EPYC), summing to 16 s.", "Together these used 3.9 vCPU-hours."]}}